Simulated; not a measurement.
{"formula": "Ca2NF", "space_group": "R-3m", "property": "Bader charges", "method": {"name": "r²SCAN, with Bader's analysis of the density", "program": "our DFT code", "known_error": "In our tests on over 100 crystals, our DFT code's and VASP's mean charges of an element differed by 0.01 e in the median, and by about 0.3 e at most, in perchlorates, where our DFT code's match a calculation with all the electrons."}, "notes": ["A Bader charge is not an oxidation state: in a salt it's usually smaller, and in an alloy it also counts how the atoms share the space.", "Our own script averages the atoms' charges, and gives any maximum of the density on a bond between two like atoms of a non-metal or metalloid to those atoms.", "The remaining notes are on the crystal's structure and ground state.", "The gap in r²SCAN is typically 20 to 30% too narrow, by our tests."], "structure": {"cell": {"a": 3.519, "c": 17.109}, "sites": [["Ca", "6c", 0, 0, 0.2603], ["N", "3a", 0, 0, 0], ["F", "3b", 0, 0, 0.5]], "relaxed_in": "r²SCAN", "starting_structure": "a calculated one from the Materials Project"}, "values": {"mean_charges_e": {"Ca": 1.45, "N": -2.0, "F": -0.9}, "mean_basin_volumes_Å3": {"Ca": 12.8, "N": 19.4, "F": 16.2}}, "ground_state": {"method": "r²SCAN", "program": "our DFT code", "energy_above_hull_meV_per_atom": 0, "magnetic_order": "none"}, "run_times": {"this_property": ["Our DFT code, r²SCAN single point with Bader charges (4 atoms, 784 k-points): 4 s on 4 vCPUs (AMD EPYC)."]}}